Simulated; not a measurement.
{"formula": "Zr3Ni2Pd2Sb4", "space_group": "Pm", "property": "Seebeck coefficient against doping and temperature", "of": {"carriers": "electrons"}, "method": {"name": "Boltzmann equation at a constant relaxation time, on HSE06's bands with spin–orbit coupling, as our own script fitted them to its levels and r²SCAN's", "program": "The DFT code and BoltzTraP2 26.3.1", "known_error": "In our tests on five undoped semimetals at 300 K, it had the wrong sign in two, and missed the measured coefficients by 8 to 79 μV/K, while it gave another, Fe₂VAl, a false gap of about 1 eV. In later tests with the DFT code on ScAs and WSi₂, whose bands overlap by over 1 eV, it had the right signs, and missed their small coefficients by up to 7 μV/K. Our only test on a doped crystal whose bands overlap by over 0.1 eV in r²SCAN was Cu₃SbSe₄, which is really a semiconductor, and there it missed measured coefficients by up to 370 μV/K."}, "notes": ["BoltzTraP2 interpolated the bands from 687 k-points that symmetry leaves distinct, and misses further points near the edges by about 3 meV.", "Each mass is that of one parabolic band with as many electrons and the same conductivity or Seebeck coefficient. Those are of the electrons alone, and count the undoped crystal's own among them.", "The values without an axis are for grains of all orientations side by side. In so low a symmetry the axes are the conductivity's principal ones, which are found anew at each doping and temperature.", "While one sign of carrier conducts, the coefficient depends on how the relaxation time changes with energy, and not on its length. The second set of values has scattering in proportion to the density of states, which in doped crystals missed measurements by more, nearly always falling short, and sometimes had the wrong sign. Among undoped semimetals it had the measured sign in CoSi, NbP, NbAs, TaAs and ScAs, but on r²SCAN's bands not in Fe₂VAl.", "Doping only moves the Fermi level in the static crystal's bands, which is crude at 10²¹ per cm³. Phonon drag and polarons are left out, and whether the crystal can be so doped or so heated isn't calculated."], "caution": "Some of these results are doubtful; see the notes after them.", "values": {"net_doping_per_cm3": [1e+18, 1e+19, 1e+20, 1e+21], "seebeck_coefficient_microvolt_per_K": {"300 K": [-17, -17, -18, -21], "600 K": [-21, -21, -23, -32], "900 K": [-23, -23, -25, -35]}, "seebeck_coefficient_with_scattering_by_density_of_states_microvolt_per_K": {"300 K": [32, 31, 27, 4], "600 K": [49, 49, 48, 31], "900 K": [44, 44, 45, 45]}, "seebeck_coefficient_by_axis_microvolt_per_K": {"best conducting": {"300 K": [12, 12, 11, -29], "600 K": [23, 23, 22, -48], "900 K": [25, 25, 24, 13]}, "second": {"300 K": [-37, -37, -37, 5], "600 K": [-52, -52, -53, 8], "900 K": [-60, -60, -61, -57]}, "third": {"300 K": [-72, -72, -69, -48], "600 K": [-104, -104, -102, -78], "900 K": [-112, -112, -111, -92]}}, "conductivity_over_relaxation_time_1e18_per_ohm_m_s": {"300 K": [37, 37, 37, 46], "600 K": [38, 39, 39, 46], "900 K": [40, 40, 41, 46]}, "conductivity_over_relaxation_time_by_axis_1e18_per_ohm_m_s": {"best conducting": {"300 K": [56, 56, 55, 58], "600 K": [60, 60, 59, 54], "900 K": [64, 64, 63, 58]}, "second": {"300 K": [39, 39, 41, 50], "600 K": [39, 39, 41, 54], "900 K": [39, 39, 40, 51]}, "third": {"300 K": [15, 15, 17, 30], "600 K": [17, 17, 18, 29], "900 K": [18, 18, 19, 28]}}, "undoped_seebeck_coefficient_microvolt_per_K": {"300 K": -17, "600 K": -20, "900 K": -23}, "undoped_seebeck_coefficient_with_scattering_by_density_of_states_microvolt_per_K": {"300 K": 32, "600 K": 49, "900 K": 44}, "undoped_seebeck_coefficient_by_axis_microvolt_per_K": {"best conducting": {"300 K": 12, "600 K": 23, "900 K": 25}, "second": {"300 K": -37, "600 K": -52, "900 K": -60}, "third": {"300 K": -72, "600 K": -104, "900 K": -112}}, "undoped_conductivity_over_relaxation_time_1e18_per_ohm_m_s": {"300 K": 37, "600 K": 38, "900 K": 40}, "undoped_conductivity_over_relaxation_time_by_axis_1e18_per_ohm_m_s": {"best conducting": {"300 K": 56, "600 K": 60, "900 K": 64}, "second": {"300 K": 39, "600 K": 39, "900 K": 39}, "third": {"300 K": 15, "600 K": 17, "900 K": 18}}, "undoped_carriers_of_each_sign_per_cm3": {"300 K": 4.7e+20, "600 K": 5.5e+20, "900 K": 6.7e+20}, "fermi_level_above_the_conduction_band_bottom_eV": {"300 K": [0.15, 0.16, 0.16, 0.24], "600 K": [0.14, 0.14, 0.15, 0.22], "900 K": [0.12, 0.12, 0.13, 0.21]}, "conductivity_mass_in_electron_masses": {"300 K": [0.88, 0.88, 0.9, 1.1], "600 K": [1.0, 1.0, 1.0, 1.2], "900 K": [1.2, 1.2, 1.2, 1.4]}, "seebeck_mass_in_electron_masses": {"300 K": [1.9, 1.9, 1.9, 1.9], "600 K": [1.9, 1.9, 1.9, 1.9], "900 K": [1.8, 1.8, 1.8, 1.8]}, "highest_power_factor_over_relaxation_time_1e10_W_per_m_K2_s": {"300 K": 2.0, "600 K": 4.8, "900 K": 5.6}, "doping_at_that_power_factor_per_cm3": {"300 K": 8e+20, "600 K": 1e+21, "900 K": 1e+21}, "seebeck_coefficient_at_that_power_factor_microvolt_per_K": {"300 K": -21, "600 K": -32, "900 K": -35}, "overlap_of_these_bands_eV": 0.44}, "structure": {"cell": {"a": 6.915, "b": 4.145, "c": 7.688, "beta": 90.27}, "sites": [["Zr", "1a", 0, 0, 0], ["Zr", "1a", 0.477, 0, 0.9081], ["Zr", "1b", 0.5398, 0.5, 0.4968], ["Ni", "1a", 0.4023, 0, 0.2594], ["Ni", "1b", 0.623, 0.5, 0.1438], ["Pd", "1a", 0.8624, 0, 0.6337], ["Pd", "1b", 0.1738, 0.5, 0.7726], ["Sb", "1a", 0.2512, 0, 0.5667], ["Sb", "1a", 0.7736, 0, 0.3017], ["Sb", "1b", 0.2551, 0.5, 0.128], ["Sb", "1b", 0.7614, 0.5, 0.8313]], "relaxed_in": "r²SCAN", "starting_structure": "a calculated one from the Open Quantum Materials Database"}, "ground_state": {"method": "r²SCAN", "program": "dft", "energy_above_hull_meV_per_atom": 108, "magnetic_order": "none"}, "notes_on_the_results": {"notes": ["The bands are r²SCAN's, corrected by a fit to HSE06's own levels at 50 k-points. Near the edges the fit misses a point that is left out of it by about 11 meV, on average.", "The bands have an overlap of 0.44 eV, against an overlap of 0.36 eV in r²SCAN with spin–orbit coupling. A narrow gap or an overlap can change much with the method, and these results with it. HSE06 was made self-consistent on a thin k-mesh, which can widen a narrow gap by about 0.05 eV.", "Within 0.3 eV of their bottom, the conduction bands have minima at the zone-boundary point k = (0, 0, 0.5) (one valley), at the zone-boundary point k = (0, 0.5, 0.5) (one valley, 0.06 eV higher), at a point near k = (0.45, 0, 0.44) (2 valleys, in one spin–orbit branch, 0.11 eV higher) and at the zone-boundary point k = (0, 0.5, 0.5) (one valley, 0.28 eV higher). Here k is in the reciprocal axes of the conventional cell. Valleys with a barrier of under 15 meV between them count as one. Where the coupling parts the spins, a valley that is named for a point may lie beside it.", "If the real crystal has a gap, even HSE06 may leave it too narrow or closed, since the structure was relaxed without one, which can move the bonds that set it.", "The undoped crystal's own electrons and holes change the coefficient by 10 μV/K or more up to 10²¹ per cm³ at 300 K, up to 10²¹ at 600 K and up to 10²¹ at 900 K, and the second set's often at heavier doping and lower temperature too. Those values hang on the overlap, and on giving electrons and holes the same relaxation time.", "The undoped values hang on the overlap, and the coefficient above all on the assumption that electrons and holes have the same relaxation time. At 300, 600 and 900 K the two sets disagree even in its sign, so the bands alone don't settle it.", "The highest power factor is sought among the dopings of 10¹⁷ to 10²¹ per cm³ that give the coefficient the carriers' own sign, and leave the Fermi level within 0.5 eV of the overlap. At 600 and 900 K it is still rising at one of those limits. At 300, 600 and 900 K its coefficient is under 100 μV/K in size, so the carriers' own conduction of heat would leave a poor thermoelectric."]}, "run_times": {"this_property": ["r²SCAN+SOC single point with band energies, 14 runs (11 atoms, 224 k-points): from 37 s (bands at 9 k-points) to 2.6 min (bands at 85 k-points) on 16 vCPUs, summing to 25 min.", "Gaussian-process model of a hybrid's correction to the bands, 4 runs: 6 to 7 s each on 4 vCPUs (Intel Xeon), summing to 26 s.", "HSE06+SOC single point with band energies, 4 runs (11 atoms, 18 k-points, light settings): from 4.0 min to 6.2 min (both of those: bands at 9 k-points) on 16 vCPUs (Intel Xeon), summing to 20 min.", "BoltzTraP2, band interpolation and Boltzmann transport (11 atoms, 22 bands, 687 irreducible k-points): 59 s on 4 vCPUs (Intel Xeon).", "BoltzTraP2, band interpolation and search for valleys (11 atoms, 22 bands, 687 irreducible k-points): 28 s on 4 vCPUs (Intel Xeon).", "Together these used 12 vCPU-hours."]}}